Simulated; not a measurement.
{"property": "capture of carriers at a defect's level", "host": "4H-SiC", "formula": "SiC", "space_group": "P6_3mc", "defect": "Si on a site of C next to vanadium (V, which isn't a vacancy) on a site of Si", "symbol": "Si_C–V_Si", "level": "(+1/0)", "lies_on": "the quasi-cubic site of C and the quasi-cubic site of Si", "series": ["Capture at the levels of Si_C–V_Si in 4H-SiC", "Capture at the (+1/0) level of Si_C in 4H-SiC, alone and with a neighbouring defect", "Capture at the (+1/0) level of V_Si in 4H-SiC, alone and with a neighbouring defect"], "method": "Every value is calculated by DFT, and not measured, in our plane-wave PAW DFT code. Each is under its method's name: the screened hybrid HSE06; DD-r²SCAN, which is r²SCAN with a share of 1/ε∞ = 0.151 of unscreened exact exchange; the middle-range hybrid HISS; or plain r²SCAN, whose gap is too narrow. The cell has 160 sites, on r²SCAN's lattice, with a shifted 2×2×2 k-mesh and smooth cutoffs centred on 390 eV (HSE06, DD-r²SCAN, HISS and r²SCAN). Each charge's start came from a search of many sites, shapes and spins in r²SCAN and HSE06, on an earlier build. HSE06 relaxed those starts. To find two states that a downhill path joins, one charge's structure is then given the other charge and relaxed. Each method relaxed both states at those spins, and followed each along the line through the minima, with closed shells kept unpolarised. Lower electronic states were searched for at both minima's structures, and not at the other points. The points take a looser SCF tolerance than the default, which moved a test's energy by under 0.2 meV. Where the carrier leaves its orbital on the defect, the difference of the two curves is extended as a straight line. Levels have Kumagai and Oba's correction (Phys. Rev. B 89, 195205), and count from that method's own band edges. The ions beyond the cell are added, as a second vibration that a point charge displaces, to the relaxation energies, Huang–Rhys factors, light, barriers and cross-sections. Cross-sections follow Alkauskas, Yan and Van de Walle (Phys. Rev. B 90, 075202), on each method's anharmonic curves. All take HSE06's electron–phonon coupling with the bands within 26 meV of the edge, uncorrected for the cell's charge, and a point charge's Sommerfeld factor at HSE06's harmonic mean mass. That analysis is by our own code. There is no spin–orbit coupling, dispersion term, vibrational entropy or narrowing of the gap by vibrations.", "lab_check": {"result": "This kind missed most of the marks that were set before it was compared with measurements. Only its levels passed. The figures are HSE06's, mostly for Si, Ge and GaN, and no gate oxide or silicon nitride was checked.", "levels": "Passed in HSE06 and DD-r²SCAN, and missed in the other two. 55 of 57 were found, and missed by 0.13 eV on average (10% of the gap), and by up to 0.67. DD-r²SCAN's missed by 0.13, HISS's by 0.18 and r²SCAN's by 0.28. Differences within a host missed by 0.14 eV, which is 90% of their mean size, though those over 0.2 eV had the right sign in 93% of pairs. The only three in oxides (Ga₂O₃ and ZnO) were all about 0.4 eV too shallow (34 to 71% of their depth). HSE06's gaps of GaN and AlN are 8% too narrow, and the other hybrids' 5 to 16% too wide. Oxides' gaps may be further off.", "relaxation_energies": "Missed. 20 were too large by 0.17 eV on average (53% of the measured mean), as an offset and not a factor, and the other hybrids' were larger still. In GaN about 0.07 eV of that comes from how the measured ones are defined. Changes within a host were good to 28%, and those over 0.1 eV had the right sign in 96% of pairs. Ten phonon energies were 37% too low, largely as they leave out the ions beyond the cell.", "light": "Missed. All 16 energies were too low, by 0.45 eV on average (17%; DD-r²SCAN's missed by 12% and HISS's by 11%) and by up to 1.3 in ZnO, though changes over 0.2 eV within a host all had the right sign. Ten widths in GaN were within 11% on average, but their order was unreliable.", "cross_sections": "Missed badly. 30 of 44 got a value. The 16 that release under three times their relaxation energy were off by a median factor of 10, and by up to 10⁵. The other 14 were off by a median factor of about 6,000, and by up to 10¹⁰ or more, nearly all too low, as were all 7 at attractive centres.", "barriers": "Missed. The cross-sections' own had a value for only 11, which missed by 0.02 eV on average, or as much as their size. Of the 16 classical barriers on the curves, 8 were under 0.1 eV, and the rest were 0.12 to 2.3 eV. So a high barrier or a small cross-section here doesn't show that the real capture is slow."}, "known_error": "A random sample, of 69 levels of 25 defects, was repeated in HSE06 in a cell about twice as large, at one k-point. In gaps over 2 eV the levels moved by 0.3% of the gap on average, the relaxation energies by 1.5% of their mean and the barriers by 5% of theirs. In narrower gaps those were 1.3%, 7% and 27%, the last mostly in a few cases. Cross-sections typically moved under twofold, but at worst by over 10⁵ (in Ge). By the later, fuller set of those repeats, about one in nine distances between the minima, and one in seven Huang–Rhys factors, moved by 10% or more. Searching 26 crossings in all coordinates changed their barriers by about 20% of their mean, and lowered 5 by over 0.1 eV. In a small cell, VASP's HSE06 repeated 172 sums of the two relaxation energies to 0.3% of their mean in the wider gaps, and to 0.5% in the narrower. In one more it ended in another electronic state, and was 55% higher. A barrier that rests on an extended curve is rough. Searching 61 defects again, with three times the random moves, found a lower state at 7 of their 183 stable charges (4%).", "definitions": "Q is the mass-weighted distance along the straight line from the higher charge's minimum (x = 0) to the lower's (x = 1). A charge's relaxation energy is its energy at the other's structure above its own minimum. Its phonon energy is from the cell's curvature along Q about that minimum, and its Huang–Rhys factor counts the phonons in its relaxation. A barrier on the curves is the least classical energy at which the two states meet, with the carrier at its band's edge. Tunnelling or a crossing off the line can make a real activation energy far lower, and a repulsive centre's field adds to it. Marcus's is (released − λ)²/4λ, for the mean relaxation energy λ, where the two are within twofold. A capture is inverted if it releases more than the final charge's relaxation energy. Light's energies are vertical ones, between the level and that band's edge. They're given where they lie in the gap and both charges keep the carrier on the defect, and don't show that it glows. A width is at half height, for a Gaussian. It takes one vibration along the line for all those in the cell, and so is narrower than they would give wherever soft and stiff ones both take part. A cross-section is for direct capture by many phonons alone, into one final structure, and is the coefficient over √(3kT/m), with the density-of-states mass. It leaves out capture through excited or hydrogen-like states, other vibrations, Auger capture and light, so a real one can be far larger. The carrier is taken to be in its band, though many oxides trap holes by themselves. A host's atom between the sites, with an empty site beside it, has sometimes just swung aside by about 1 Å, with its bonds whole. A small v is a vacancy.", "notes_with_values_in_HSE06_unless_they_name_another_method": ["Some of these results are doubtful; see the notes after them."], "band_gap_eV": {"HSE06": 3.14, "DD-r²SCAN": 3.5, "HISS": 3.68, "r²SCAN": 2.61}, "level_above_valence_band_eV": {"HSE06": 1.35, "DD-r²SCAN": 1.47, "HISS": 1.38, "r²SCAN": 1.18}, "distance_between_the_minima_u½Å": {"HSE06": 0.77, "DD-r²SCAN": 0.77, "HISS": 0.81, "r²SCAN": 0.7}, "longest_move_of_an_atom_Å": {"HSE06": 0.07, "DD-r²SCAN": 0.07, "HISS": 0.07, "r²SCAN": 0.06}, "part_of_each_relaxation_energy_from_ions_beyond_the_cell_eV": 0.09, "states": [{"charge": 1, "net_spin_μB": 0, "structure_in_HSE06": "One Si lies 0.32 Å from a 4-fold site of C, with 3 Si at 2.20 Å and 1 V at 2.29 Å. One V lies 0.72 Å from a 4-fold site of Si, with 4 C at 1.90 to 2.37 Å and 4 Si at 2.29 to 2.63 Å. Those two atoms are 2.29 Å apart.", "relaxation_energy_eV": {"HSE06": 0.34, "DD-r²SCAN": 0.34, "HISS": 0.39, "r²SCAN": 0.29}, "phonon_energy_meV": {"HSE06": 60, "DD-r²SCAN": 60, "HISS": 62, "r²SCAN": 60}, "Huang_Rhys_factor": {"HSE06": 5.0, "DD-r²SCAN": 4.9, "HISS": 5.6, "r²SCAN": 4.2}}, {"charge": 0, "net_spin_μB": 1, "structure_in_HSE06": "One Si lies on a 4-fold site of C, with 3 Si at 2.18 to 2.19 Å and 1 V at 2.28 Å. One V lies 0.68 Å from a 4-fold site of Si, with 4 C at 1.90 to 2.40 Å and 2 Si at 2.28 to 2.61 Å. Those two atoms are 2.28 Å apart.", "relaxation_energy_eV": {"HSE06": 0.37, "DD-r²SCAN": 0.37, "HISS": 0.43, "r²SCAN": 0.32}, "phonon_energy_meV": {"HSE06": 63, "DD-r²SCAN": 64, "HISS": 65, "r²SCAN": 63}, "Huang_Rhys_factor": {"HSE06": 5.2, "DD-r²SCAN": 5.2, "HISS": 5.9, "r²SCAN": 4.3}}], "electron_capture": {"reaction": "Si_C–V_Si(+1) + e⁻ → Si_C–V_Si(0)", "centre": "attractive", "energy_released_eV": {"HSE06": 1.79, "DD-r²SCAN": 2.03, "HISS": 2.3, "r²SCAN": 1.42}, "barrier_rests_on_an_extended_curve_in": "HSE06, DD-r²SCAN, HISS and r²SCAN", "Marcus's_barrier_eV": {"HSE06": 1.42, "DD-r²SCAN": 1.96, "HISS": 2.2, "r²SCAN": 1.02}, "emitted_light_eV": {"HSE06": 1.41, "DD-r²SCAN": 1.66, "HISS": 1.88, "r²SCAN": 1.11}, "its_width_at_0_K_eV": {"HSE06": 0.4, "DD-r²SCAN": 0.4, "HISS": 0.43}, "absorbed_light_that_frees_the_carrier_eV": {"HSE06": 2.13, "DD-r²SCAN": 2.37, "HISS": 2.69, "r²SCAN": 1.72}, "doubts_on_the_cross_section": "In HSE06 the capture releases over three times its relaxation energy, where one vibration gives far too little, and other routes usually take over. An attractive centre often captures much faster through its hydrogen-like states.", "direct_multiphonon_cross_section_at_300_K_cm²": {"HSE06": 1.9e-22, "DD-r²SCAN": 1.9e-24, "HISS": "under 1e-24", "r²SCAN": 1.1e-20}, "in_HSE06": {"coupling_eV_per_u½Å": 0.0086, "coupling_taken_at": "Si_C–V_Si(0)", "Sommerfeld_factor_at_300_K": 9.5, "coefficient_at_300_K_cm³_per_s": 3.8e-15, "cross_section_cm²": {"150 K": 1.7e-22, "450 K": 4.7e-22}, "its_activation_energy_near_300_K_eV": 0.03}}, "hole_capture": {"reaction": "Si_C–V_Si(0) + h⁺ → Si_C–V_Si(+1)", "centre": "neutral", "energy_released_eV": {"HSE06": 1.35, "DD-r²SCAN": 1.47, "HISS": 1.38, "r²SCAN": 1.18}, "Marcus's_barrier_eV": {"HSE06": 0.69, "DD-r²SCAN": 0.87, "HISS": 0.58, "r²SCAN": 0.63}, "emitted_light_eV": {"HSE06": 1.01, "DD-r²SCAN": 1.13, "HISS": 0.99, "r²SCAN": 0.89}, "its_width_at_0_K_eV": {"HSE06": 0.37, "DD-r²SCAN": 0.37, "HISS": 0.39, "r²SCAN": 0.35}, "absorbed_light_that_frees_the_carrier_eV": {"HSE06": 1.73, "DD-r²SCAN": 1.84, "HISS": 1.81, "r²SCAN": 1.5}, "doubts_on_the_cross_section": "In HSE06 the capture releases over three times its relaxation energy, where one vibration gives far too little, and other routes usually take over.", "direct_multiphonon_cross_section_at_300_K_cm²": {"HSE06": 8.8e-21, "DD-r²SCAN": 1.2e-21, "HISS": 2.1e-20, "r²SCAN": 3.2e-20}, "its_range_among_the_hybrids_in_decades": 1.2, "in_HSE06": {"coupling_eV_per_u½Å": 0.017, "coupling_taken_at": "Si_C–V_Si(0)", "Sommerfeld_factor_at_300_K": 1.0, "coefficient_at_300_K_cm³_per_s": 8.1e-14, "cross_section_cm²": {"150 K": 7.8e-21, "450 K": 1.6e-20}, "its_activation_energy_near_300_K_eV": 0.02}}, "agreement_between_methods": {"the_level_lies": {"in the gap's lower half": "HSE06, DD-r²SCAN, HISS and r²SCAN"}, "the_lower_barrier_on_the_curves_is": {"the hole's": "HSE06, DD-r²SCAN, HISS and r²SCAN"}, "the_electron's_capture_is": {"inverted": "HSE06, DD-r²SCAN, HISS and r²SCAN"}, "the_hole's_capture_is": {"inverted": "HSE06, DD-r²SCAN, HISS and r²SCAN"}, "range_of_λ_among_the_hybrids_as_percent_of_its_mean": 14}, "atoms_in_HSE06": {"orbital_that_takes_the_carrier": "By Löwdin's projections at x = 0.5 and one k-point, which can make like atoms differ, it has 76% on V1 (mostly d), and 1% on the half of the atoms that is furthest from the defect.", "bonds_and_near_distances_that_change_most_Å_from_+1_to_0": ["C3–V1 1.903 → 1.978", "C1–V1 1.900 → 1.971", "Si6–C3 1.918 → 1.856", "Si5–C1 1.918 → 1.856", "Si6–V1 2.629 → 2.672", "Si5–V1 2.628 → 2.670"], "columns": "atom | place at x = 0, in Å from the defect's middle | move to x = 1, in Å | moments at x = 0 and 1, in μB", "nearest_atoms": ["Si1 | 0.00 0.00 1.15 | -0.01 0.00 0.03 | 0.00 0.01", "V1 | 0.00 0.00 -1.15 | -0.05 0.03 0.04 | 0.00 0.88", "C1 | 0.00 -1.90 -1.08 | 0.00 -0.04 -0.04 | 0.00 0.01", "C2 | -1.65 0.95 -1.08 | -0.05 0.03 -0.02 | 0.00 -0.02", "C3 | 1.65 0.95 -1.08 | 0.04 0.02 -0.04 | 0.00 0.02", "Si2 | 0.00 1.97 2.13 | 0.00 0.00 0.01 | 0.00 0.01", "Si3 | 1.71 -0.98 2.13 | -0.01 0.00 0.00 | 0.00 0.00", "Si4 | -1.71 -0.99 2.12 | 0.00 0.00 0.01 | 0.00 0.01", "C4 | 0.00 0.00 -3.51 | 0.01 -0.01 0.01 | 0.00 0.02", "Si5 | 0.00 -1.86 -3.00 | 0.00 -0.01 0.02 | 0.00 0.02", "Si6 | 1.62 0.93 -3.00 | 0.01 0.00 0.02 | 0.00 0.02"]}, "curves_in_HSE06": {"columns": "x | Q in u½Å | the cell's energy in eV above its own minimum, of Si_C–V_Si(+1) | of Si_C–V_Si(0). Brackets mark a point that the curve leaves out, as one charge's electrons are changing their state there or before it, and a dash one that wasn't obtained.", "points": ["-3.17 | -2.46 | 2.589 | –", "-2.32 | -1.80 | 1.397 | –", "-1.52 | -1.18 | 0.601 | –", "-0.74 | -0.57 | 0.141 | (0.707)", "0.00 | 0.00 | 0.000 | 0.285", "0.25 | 0.19 | 0.016 | 0.161", "0.50 | 0.39 | 0.064 | 0.071", "0.75 | 0.58 | 0.144 | 0.018", "1.00 | 0.77 | 0.256 | 0.000", "1.70 | 1.32 | 0.734 | 0.140", "2.44 | 1.89 | 1.512 | 0.601", "3.20 | 2.48 | 2.594 | 1.401", "4.00 | 3.10 | 4.045 | 2.601"]}, "host_crystal": {"primitive_cell_Å": ["3.0779 0.0000 0.0000", "-1.5390 2.6655 0.0000", "0.0000 0.0000 10.0772"], "supercell_matrix": [[0, 4, 0], [2, -1, -1], [-5, -2, 0]], "nearest_image_Å": 12.3, "means_over_directions_in_r²SCAN": {"optical_permittivity": 6.64, "static_permittivity": 10.0, "mean_longitudinal_optical_phonon_meV": 121}, "masses_of_one_band_and_valley_in_HSE06": {"electron": {"density_of_states": 0.35, "harmonic_mean": 0.34}, "hole": {"density_of_states": 1.6, "harmonic_mean": 0.68}}}, "notes_on_the_results": {"notes_with_values_in_HSE06_unless_they_name_another_method": ["In r²SCAN the carrier changes its orbital on the defect between the minima. The curves keep to one orbital, so barriers beyond that change are less sure."]}, "run_times": ["HSE06 relaxation and search for lower electronic states in our DFT code, 3 runs (160 atoms): 22 to 31 s each on one H100.", "HSE06 in our DFT code: both charges' relaxations, the points of both curves, and the searches for lower electronic states (160 atoms): 229 s on one H100.", "HSE06 relaxation of the perfect supercell, and band edges in the primitive cell, in our DFT code (160 atoms): 12 s on one H200.", "HSE06 electron–phonon couplings with the band edges in our DFT code (160 atoms): 90 s on one H100.", "DD-r²SCAN in our DFT code: both charges' relaxations, the points of both curves, and the searches for lower electronic states (160 atoms): 228 s on one H100.", "DD-r²SCAN relaxation of the perfect supercell, and band edges in the primitive cell, in our DFT code (160 atoms): 15 s on one H100.", "HISS in our DFT code: both charges' relaxations, the points of both curves, and the searches for lower electronic states (160 atoms): 250 s on one H100.", "HISS relaxation of the perfect supercell, and band edges in the primitive cell, in our DFT code (160 atoms): 33 s on one H200.", "r²SCAN in our DFT code: both charges' relaxations, the points of both curves, and the searches for lower electronic states (160 atoms): 1,488 s on 32 vCPUs (AMD EPYC 9755).", "r²SCAN relaxation of the perfect supercell, and band edges in the primitive cell, in our DFT code (160 atoms): 17 s on 32 vCPUs (AMD EPYC)."]}